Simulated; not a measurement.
{"formula": "Cu3NbTe4", "space_group": "P-43m", "property": "point defect", "of": {"defect": "N on Te's site"}, "method": {"name": "r²SCAN+rVV10 supercell at one k-point, searched from several starting structures in PBEsol, corrected for its size, and set against HSE06's band edges", "program": "VASP 6.6.1, with our DFT code for the band edges and the permittivity, and pydefect 0.10.1 for the correction", "known_error": "Twenty-four acceptors' levels were 0.26 eV from measured ones on average, and mostly too deep; formation energies were 0.5 eV off for Schottky and Frenkel pairs, nearly all in halides, and a like calculation of neutral oxygen vacancies was 0.8 eV off."}, "notes": ["Charges from +1 to −1 were calculated, in a supercell of 48 atoms whose images lie 10.2 Å apart. There, at one mean-value k-point, away from Γ, VASP relaxed eight defect structures with PBEsol, and then, with r²SCAN+rVV10, the best at each charge that the defect held. A relaxation stops, often at its first step in the second functional, once it is predicted to gain under 4 meV more in the first or 8 meV in the second, and that gain is counted. One that runs out of steps may have up to 50 meV left. The size correction (after Kumagai and Oba) uses a static permittivity of 9.8.", "N₂ is taken as no richer than at 1000 K and 1 bar, and all else is at 0 K.", "Only the nearest neighbours are listed, so longer bonds may be left out.", "The remaining notes are on the crystal's structure and ground state.", "r²SCAN+rVV10 puts Cu's and Ag's filled d levels too high, so such a compound's gap is typically 0.6 to 1.1 eV too narrow, and can close."], "values": {"host_band_gap_eV": 1.52, "stable_charges": [0, -1], "transition_levels": [{"charges": "0/-1", "above_valence_band_eV": 0.09, "below_conduction_band_eV": 1.43, "kind": "shallow acceptor"}], "formation_energy_with_fermi_level_at_valence_band_top_eV": {"0": 2.95, "-1": 3.04}, "formation_energy_with_fermi_level_in_mid_gap_eV": 2.28, "growth_for_these_energies": {"favours_the_defect": "most", "chemical_potentials_from_elements_at_0_K_eV": {"N": -1.03, "Te": -0.21}, "in_equilibrium_with": ["elemental Cu", "N₂ gas at 1000 K and 1 bar", "solid NbN from the Materials Project"]}}, "structure": {"cell": {"a": 5.906}, "sites": [["Cu", "3c", 0, 0.5, 0.5], ["Nb", "1b", 0.5, 0.5, 0.5], ["Te", "4e", 0.2408, 0.2408, 0.2408]], "relaxed_in": "r²SCAN+rVV10", "starting_structure": "a calculated one from the Materials Project"}, "ground_state": {"method": "r²SCAN+rVV10", "program": "our DFT code", "energy_above_hull_meV_per_atom": 0, "magnetic_order": "none"}, "notes_on_the_results": {"notes": ["Aligned by the mean electrostatic potential, HSE06's valence-band top lies 0.34 eV below r²SCAN+rVV10's, and its conduction-band bottom 0.11 eV above r²SCAN+rVV10's, whose gap is 1.07 eV with the supercell's settings. These values leave out spin–orbit coupling, which narrows the ground state's gap by 0.08 eV. Unless it is said below, a deep level stays put while those edges move, so its depth changes by that edge's shift.", "The level (0/−1) is shallow: no deeper state of its hole was found by a search that began in PBEsol, and a hydrogen-like model with a calculated band mass of 0.6 free-electron masses binds it by roughly 0.086 eV.", "At a charge of −1, it has 1 Nb at 1.88 Å and 3 Cu at 2.06 Å, where Te had 3 Cu at 2.59 Å and 1 Nb at 2.65 Å, and lies 0.8 Å off the site."]}, "run_times": {"this_property": ["Our DFT code, r²SCAN single point, 2 runs (8 atoms): 13 s (256 k-points) and 15 s (54 k-points) on 4 vCPUs.", "Our DFT code, r²SCAN single point with band energies, 3 runs (8 atoms): from 7 s (54 k-points, bands at 19 k-points) to 11 s (5×5×5 k-mesh, bands at 4 k-points) on 4 vCPUs (Intel Xeon), summing to 26 s.", "Our DFT code, HSE06 single point with band energies (8 atoms, 5×5×5 k-mesh, bands at 5 k-points): 77 s on 16 vCPUs (AMD EPYC).", "Our DFT code, r²SCAN DFPT Γ-point phonons, permittivity and Born charges with their ground state (8 atoms, 5×5×5 k-mesh, further k-points of its own for the field's response): 90 s on 16 vCPUs (AMD EPYC).", "pydefect, finite-size charge corrections, 7 runs: 2 s each on 4 vCPUs, summing to 14 s.", "Its runs, timed or not, include those on the perfect crystal, and any on an element, but not those behind its hull of competing phases."]}}